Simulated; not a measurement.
{"formula": "Tl2NbBr4Cl2", "space_group": "C2/m", "property": "magnetic ground state among collinear orders", "method": {"name": "r²SCAN+rVV10", "program": "dft", "known_error": "On insulators without a U in our tests, it told rightly whether a magnet has a net moment or is an antiferromagnet in 124 of 135, missed measured ordered moments by 0.4 μB on average, and gave an order to 9 of 22 that really have none. Its competing phases and elements may have used any of our builds. Put on one zero, their energies agreed within 0.13 meV per atom in nine of ten, but about one magnetic run in fifty ended in another state."}, "notes": ["The moments are spins alone, and a site's is that within a sphere whose radius is about 0.4 of its atom's shortest bond. That holds only a third to three quarters of a 4d or 5d ion's spin.", "The values with spin–orbit coupling rest on a further run, with no atom moved and the spins started along c. All the others leave it out.", "Without a U, the gap in r²SCAN+rVV10 of a compound with moments on an open d shell can be several times too narrow."], "caution": "Some of these results are doubtful; see the notes after them.", "values": {"magnetic_order": "antiferromagnetic", "kind_of_order_is_decided_in_this_method": true, "net_moment_μB_per_formula_unit": 0.0, "site_moments_μB": {"Nb": [0.6, -0.6]}, "with_spin_orbit": {"sizes_of_spin_moments_μB": {"Nb": 0.6}}, "without_it_on_the_same_k_points": {"sizes_of_spin_moments_μB": {"Nb": 0.6}}, "list_of_orders": [{"order": "the ground state's order (spins opposed in none of the Nb–Nb pairs at 5.98 Å and half at 6.98 Å)", "energy_meV_per_magnetic_atom": -5.3}, {"order": "spins opposed in all of the Nb–Nb pairs at 5.98 Å and half at 6.98 Å", "energy_meV_per_magnetic_atom": -3.2}, {"order": "spins opposed in none of the Nb–Nb pairs at 5.98 Å and all at 6.98 Å", "energy_meV_per_magnetic_atom": -1.4}, {"order": "parallel spins", "energy_meV_per_magnetic_atom": 0}]}, "structure": {"cell": {"a": 11.816, "b": 7.431, "c": 5.983, "beta": 94.96}, "sites": [["Tl", "4i", 0.3488, 0, 0.7437], ["Nb", "2a", 0, 0, 0], ["Br", "8j", 0.1061, 0.2516, 0.7961], ["Cl", "4i", 0.1456, 0, 0.2929]], "relaxed_in": "r²SCAN+rVV10", "starting_structure": "a calculated one from the Alexandria database"}, "ground_state": {"method": "r²SCAN+rVV10", "program": "dft", "energy_above_hull_meV_per_atom": 2}, "notes_on_the_results": {"notes": ["By their coarse meshes of k-points, the list's energies can be several meV off.", "The crystal's strongest bonds, judged by their lengths, formed layers before its relaxation, and now form a three-dimensional network.", "Spins are parallel out to 5.98 Å, and opposed in half of the Nb–Nb pairs at 6.98 Å and in all at 7.43 Å. The spins form alternating (110) layers, 6.3 Å apart.", "This is the lowest state found from 11 collinear starts. The list's distances and energies, per Nb, are from rougher runs with fewer k-points, on the structure relaxed from parallel spins. With the two compared states relaxed and with the full k-points, this state lies 5.3 meV per Nb below parallel spins. The list leaves out further states, from +0.4 up."]}}